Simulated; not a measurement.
{"material": "amorphous SiO₂/largely crystalline HfO₂ with an oxide layer of 75% Sc and 25% Al", "family": "dipole layers between amorphous silica and largely crystalline hafnia", "design": {"dopant": "Sc", "codopant": "Al", "share": 25}, "added_cations_1e14_per_cm2": {"Al": 1.81, "Sc": 5.44}, "method": "Learned potentials made this structure. NEP89 quenched the two films, and PET-MAD relaxed them, and then, with every mass set to 25 u, melted the middle of the stack at 5000 K, held it at 3200 K for 4.5 ps, cooled it to 1400 K in 9 ps and then to 100 K, and relaxed it. r²SCAN at 500 eV (PAW, Γ point, dipole correction) then relaxed it for up to 12 steps, towards 0.12 eV/Å. Atoms tagged 0 stayed where the potentials put them, and those tagged 2 moved as one body. The undoped stacks' and crystalline oxides' values were calculated beforehand in the DFT code, with the same PAW files. A threshold shift is the vacuum step of a blank, which is the same stack with a layer of HfO₂, less this stack's.", "check_against_measurements": "This method missed its check: for six elements, differences between mean shifts were 0.32 V off, where 0.25 was allowed and predicting no change gives 0.44. That supports a large change's direction, and not its size. The other quantities are unchecked. Measured with Al alone, in other stacks: +40 mV for each 10¹⁴/cm² (Suarez-Segovia et al., IEEE Electron Device Letters), and +0.12 V for 0.56 nm of its oxide (Zheng et al., IEEE Transactions on Electron Devices, 2022). Measured with Sc alone, in other stacks: −0.05 V for a whole film of its oxide, with fixed charge taken out (Adachi et al., ECS Transactions 11(4), 157, 2007).", "limits": "There is no silicon channel, gate metal or fixed charge, and the layer was put at the interface by hand. The potentials have no explicit long-range electrostatics. PET-MAD's energies favour large dipoles more than r²SCAN's do, so it probably exaggerates differences between layers. The slab's free faces can set its gap. The melt's height is fixed by an assumed volume for each oxide, which the added thickness mostly repeats.", "note": "This is one small glass. Its step scatters from glass to glass by 0.6 to 1.2 V, depending on the layer, so only the mean of many is a prediction. A state's shares are as the DFT code divides it among the atoms, and another division would give other shares.", "zero_of_the_shifts": "The blank only adds HfO₂ to HfO₂, which should shift nothing, yet its vacuum step lies 0.26 ± 0.05 V from that of the stack with no layer, for an unknown cause. So the zero of these shifts is unsure by about that much, and those from the blank were mostly more negative than the measured ones. This layer's mean shift is negative from the blank and positive from the stack with no layer, so the calculation doesn't show which way it moves a threshold.", "threshold_shift_of_all_cells_V": {"mean": -0.063, "standard_error": 0.067, "cells": 127, "mean_from_the_stack_with_no_layer": 0.198}, "r2SCAN": {"vacuum_step_hafnia_less_silica_eV": -1.94, "slab_gap_eV": 4.004, "highest_filled_state_shares": {"Si": 0.01, "O": 0.95, "Hf": 0.01, "Sc": 0.02, "Al": 0.01}, "lowest_empty_state_shares": {"Si": 0.0, "O": 0.43, "Hf": 0.57, "Sc": 0.0, "Al": 0.0}, "threshold_shift_V": 0.4, "largest_force_left_eV_per_angstrom": 0.098, "dopants": {"Al": {"effective_coordination_number": 3.96, "oxygen_bond_angstrom": 1.767, "share_of_its_oxygens_on_Si": 0.5, "share_of_its_oxygens_on_Hf": 0.75}, "Sc": {"effective_coordination_number": 4.71, "oxygen_bond_angstrom": 2.063, "share_of_its_oxygens_on_Si": 0.36, "share_of_its_oxygens_on_Hf": 0.68}}, "Si_O_Si_bridges": 40, "oxygens_on_one_Si": 17, "O_O_bonds": 0}, "structure_from_the_learned_potentials": {"cell_angstrom": [10.5, 10.5, 29.0], "elements": "Si O Si O O O O Si Si Si O Si Si O O O O O Si O O O Si Si O O Si O O Si Si O Si O O O O O Si O O Si O O O O O Si Si O O O O Si Si O O O O O O Si Si O O O O Si O Si O O O Hf Hf O Hf Hf O Hf Hf O O O O O O O O O Hf Hf Hf O O O O O O O Hf Hf Hf Hf O O O O Hf O O O Hf O O Hf O O O O O Hf O O O O O Hf O O O O Hf O Hf Hf Hf Hf O O O O O Hf Sc O O O Sc Al O Al Sc O O O Sc O O Sc Sc O O O", "tags": "11111001000011011001110101010110000100111000010100101100000111001011101122211121121121111122211112121112121211111212221211212212111211111211122111111111111111111111", "positions_angstrom": [[5.168, 6.825, 11.712], [2.005, 6.809, 14.387], [1.404, 3.942, 10.581], [6.545, 1.291, 12.574], [7.408, 0.301, 10.173], [4.228, 0.771, 6.127], [3.615, 0.023, 8.482], [10.34, 6.5, 10.282], [8.544, 1.323, 6.243], [1.654, 8.799, 6.747], [7.317, 7.693, 6.224], [6.32, 3.353, 6.279], [8.491, 6.164, 15.176], [7.499, 4.033, 9.663], [10.498, 6.438, 8.668], [8.726, 7.764, 15.064], [8.212, 9.928, 12.697], [3.289, 8.769, 6.578], [4.272, 9.977, 7.097], [5.808, 8.19, 12.24], [0.483, 0.218, 12.386], [6.349, 5.954, 11.038], [1.027, 1.058, 5.958], [6.072, 3.337, 9.258], [3.034, 5.487, 8.144], [5.5, 2.375, 10.44], [7.544, 6.204, 6.867], [0.434, 7.838, 10.898], [8.376, 9.32, 8.107], [5.382, 2.365, 12.069], [7.451, 5.664, 9.916], [3.107, 3.1, 7.253], [0.102, 6.146, 7.088], [7.594, 2.522, 5.694], [7.888, 10.376, 5.827], [8.766, 6.312, 10.565], [9.104, 5.886, 6.56], [1.35, 9.315, 8.289], [2.274, 8.398, 14.381], [9.94, 0.319, 9.845], [1.792, 1.709, 14.528], [2.081, 4.222, 7.788], [1.308, 1.248, 7.564], [0.946, 4.78, 6.781], [2.177, 1.953, 5.18], [0.868, 2.636, 11.346], [8.712, 1.345, 7.887], [7.817, 0.651, 11.728], [7.343, 9.203, 6.827], [6.665, 4.953, 6.286], [4.348, 5.3, 15.444], [1.139, 9.95, 5.7], [5.77, 3.743, 12.756], [3.776, 5.38, 9.627], [8.544, 0.18, 9.011], [5.803, 9.532, 7.219], [6.145, 2.661, 7.758], [0.892, 7.412, 6.439], [7.179, 6.339, 8.446], [7.574, 5.993, 13.807], [1.226, 3.608, 9.008], [0.08, 1.214, 11.108], [2.012, 0.276, 8.675], [4.918, 3.121, 5.442], [0.549, 5.227, 10.996], [10.025, 1.533, 5.598], [1.787, 0.543, 10.249], [3.078, 2.571, 13.885], [5.096, 4.608, 9.154], [3.613, 2.255, 5.953], [4.038, 6.769, 10.464], [9.064, 1.695, 11.718], [2.05, 9.561, 21.971], [9.056, 7.889, 23.101], [0.317, 5.453, 21.493], [5.826, 4.278, 17.866], [9.085, 2.546, 20.856], [0.028, 0.671, 14.36], [9.065, 4.463, 21.998], [5.325, 2.562, 16.926], [5.478, 7.8, 19.313], [7.306, 6.644, 23.229], [7.332, 3.543, 20.454], [7.322, 8.812, 19.721], [5.554, 1.497, 22.675], [3.394, 8.761, 15.463], [2.582, 4.054, 13.575], [0.862, 9.211, 14.822], [3.917, 2.521, 15.278], [6.488, 3.03, 15.296], [3.797, 0.162, 22.508], [7.298, 0.161, 22.52], [5.553, 7.898, 23.095], [3.853, 6.217, 19.534], [3.804, 3.541, 20.49], [9.172, 1.559, 18.874], [2.003, 6.218, 17.59], [3.808, 9.084, 23.811], [5.633, 9.681, 18.232], [9.056, 1.493, 22.691], [0.332, 0.096, 18.784], [2.254, 2.06, 16.678], [3.946, 0.271, 18.882], [3.817, 5.456, 21.491], [0.251, 6.128, 19.521], [2.055, 1.497, 22.673], [5.187, 7.243, 17.444], [2.045, 6.99, 21.294], [0.133, 5.324, 17.409], [3.785, 1.075, 20.739], [7.314, 6.201, 19.378], [9.004, 10.213, 15.33], [2.061, 2.573, 20.932], [5.567, 4.47, 21.988], [7.187, 1.282, 16.951], [0.296, 0.159, 22.518], [5.547, 6.99, 21.289], [3.806, 6.642, 23.232], [3.973, 0.721, 16.942], [0.302, 9.079, 23.82], [5.549, 1.67, 18.96], [7.372, 0.262, 18.754], [7.296, 9.082, 23.82], [8.894, 4.236, 17.902], [2.066, 4.467, 21.99], [0.307, 6.638, 23.238], [7.354, 1.005, 20.678], [7.321, 5.454, 21.491], [0.333, 3.525, 20.432], [9.502, 7.141, 17.535], [2.981, 4.378, 10.658], [5.555, 9.562, 21.959], [6.032, 4.785, 14.4], [3.573, 8.843, 19.445], [9.997, 8.799, 16.334], [9.056, 7.808, 19.405], [5.565, 2.601, 20.904], [2.052, 7.893, 23.1], [0.757, 3.44, 16.986], [9.878, 5.434, 15.53], [0.363, 1.007, 20.698], [9.059, 6.986, 21.293], [9.05, 9.557, 21.974], [1.901, 7.563, 19.168], [5.029, 9.067, 16.303], [6.342, 9.656, 14.947], [1.203, 8.976, 17.704], [9.207, 2.112, 14.875], [3.991, 5.431, 17.522], [7.36, 5.123, 17.912], [2.67, 8.89, 12.9], [3.186, 5.604, 14.075], [9.407, 2.456, 16.918], [7.304, 5.688, 16.21], [3.467, 3.406, 17.573], [4.58, 6.06, 13.041], [7.414, 1.0, 14.907], [9.048, 9.629, 18.059], [0.267, 8.809, 19.928], [7.242, 8.469, 13.572], [1.6, 9.267, 11.388], [3.918, 1.897, 12.649], [0.412, 0.875, 16.728], [2.09, 1.263, 18.756]]}, "structure_after_r2SCAN": {"cell_angstrom": [10.5, 10.5, 29.0], "elements": "Si O Si O O O O Si Si Si O Si Si O O O O O Si O O O Si Si O O Si O O Si Si O Si O O O O O Si O O Si O O O O O Si Si O O O O Si Si O O O O O O Si Si O O O O Si O Si O O O Hf Hf O Hf Hf O Hf Hf O O O O O O O O O Hf Hf Hf O O O O O O O Hf Hf Hf Hf O O O O Hf O O O Hf O O Hf O O O O O Hf O O O O O Hf O O O O Hf O Hf Hf Hf Hf O O O O O Hf Sc O O O Sc Al O Al Sc O O O Sc O O Sc Sc O O O", "tags": "11111001000011011001110101010110000100111000010100101100000111001011101122211121121121111122211112121112121211111212221211212212111211111211122111111111111111111111", "positions_angstrom": [[5.185, 6.819, 11.643], [1.988, 6.647, 14.181], [1.425, 3.953, 10.584], [6.507, 1.274, 12.49], [7.4, 0.269, 10.162], [4.228, 0.771, 6.127], [3.615, 0.023, 8.482], [10.316, 6.479, 10.277], [8.544, 1.323, 6.243], [1.654, 8.799, 6.747], [7.317, 7.693, 6.224], [6.32, 3.353, 6.279], [8.552, 5.917, 14.922], [7.488, 3.985, 9.656], [10.498, 6.438, 8.668], [8.805, 7.518, 14.787], [8.236, 10.049, 12.748], [3.289, 8.769, 6.578], [4.272, 9.977, 7.097], [5.903, 8.167, 12.125], [0.465, 0.179, 12.291], [6.337, 5.895, 11.006], [1.027, 1.058, 5.958], [6.055, 3.32, 9.236], [3.034, 5.487, 8.144], [5.448, 2.29, 10.332], [7.544, 6.204, 6.867], [0.281, 7.862, 10.901], [8.376, 9.32, 8.107], [5.285, 2.256, 11.946], [7.442, 5.614, 9.892], [3.107, 3.1, 7.253], [0.102, 6.146, 7.088], [7.594, 2.522, 5.694], [7.888, 10.376, 5.827], [8.759, 6.218, 10.566], [9.104, 5.886, 6.56], [1.35, 9.315, 8.289], [2.274, 8.228, 14.155], [9.946, 0.289, 9.827], [1.76, 1.581, 14.387], [2.081, 4.222, 7.788], [1.308, 1.248, 7.564], [0.946, 4.78, 6.781], [2.177, 1.953, 5.18], [0.869, 2.651, 11.34], [8.712, 1.345, 7.887], [7.821, 0.701, 11.68], [7.343, 9.203, 6.827], [6.665, 4.953, 6.286], [4.347, 5.111, 15.278], [1.139, 9.95, 5.7], [5.57, 3.664, 12.615], [3.788, 5.375, 9.606], [8.544, 0.18, 9.011], [5.803, 9.532, 7.219], [6.145, 2.661, 7.758], [0.892, 7.412, 6.439], [7.179, 6.339, 8.446], [7.657, 5.672, 13.573], [1.225, 3.622, 9.014], [0.088, 1.233, 11.054], [2.012, 0.276, 8.675], [4.918, 3.121, 5.442], [0.613, 5.269, 11.001], [10.025, 1.533, 5.598], [1.775, 0.594, 10.226], [3.043, 2.426, 13.733], [5.101, 4.6, 9.128], [3.613, 2.255, 5.953], [4.053, 6.78, 10.407], [9.057, 1.741, 11.621], [2.073, 9.281, 21.74], [9.079, 7.61, 22.87], [0.34, 5.173, 21.262], [5.859, 4.059, 17.634], [9.106, 2.278, 20.643], [0.028, 0.48, 14.263], [9.089, 4.183, 21.768], [5.353, 2.341, 16.718], [5.494, 7.555, 19.098], [7.33, 6.364, 22.998], [7.355, 3.276, 20.233], [7.336, 8.567, 19.515], [5.578, 1.217, 22.445], [3.408, 8.574, 15.228], [2.589, 3.921, 13.427], [0.874, 9.03, 14.63], [3.916, 2.337, 15.102], [6.495, 2.845, 15.1], [3.82, -0.118, 22.277], [7.322, -0.119, 22.289], [5.577, 7.618, 22.864], [3.877, 5.966, 19.317], [3.825, 3.27, 20.266], [9.187, 1.311, 18.673], [2.021, 5.986, 17.375], [3.832, 8.804, 23.58], [5.652, 9.441, 18.026], [9.08, 1.213, 22.461], [0.357, -0.152, 18.569], [2.275, 1.854, 16.508], [3.971, 0.027, 18.664], [3.84, 5.176, 21.261], [0.274, 5.868, 19.294], [2.079, 1.217, 22.443], [5.211, 7.011, 17.236], [2.068, 6.711, 21.064], [0.16, 5.085, 17.203], [3.822, 0.807, 20.524], [7.34, 5.955, 19.155], [9.012, 9.981, 15.239], [2.086, 2.291, 20.696], [5.59, 4.19, 21.758], [7.201, 1.069, 16.761], [0.319, -0.121, 22.288], [5.57, 6.71, 21.058], [3.83, 6.362, 23.001], [3.982, 0.488, 16.733], [0.325, 8.799, 23.589], [5.566, 1.425, 18.745], [7.393, 0.012, 18.534], [7.319, 8.802, 23.589], [8.9, 4.017, 17.696], [2.089, 4.187, 21.759], [0.33, 6.359, 23.007], [7.37, 0.738, 20.456], [7.345, 5.174, 21.26], [0.356, 3.254, 20.208], [9.508, 6.9, 17.323], [3.009, 4.368, 10.643], [5.579, 9.282, 21.728], [6.044, 4.62, 14.245], [3.588, 8.599, 19.23], [10.02, 8.542, 16.129], [9.07, 7.562, 19.191], [5.588, 2.328, 20.685], [2.076, 7.613, 22.869], [0.767, 3.208, 16.832], [9.931, 5.199, 15.324], [0.375, 0.738, 20.48], [9.083, 6.706, 21.062], [9.073, 9.277, 21.743], [1.921, 7.319, 18.951], [5.036, 8.838, 16.097], [6.395, 9.429, 14.803], [1.231, 8.736, 17.494], [9.196, 1.899, 14.745], [4.0, 5.19, 17.323], [7.379, 4.919, 17.672], [2.654, 8.758, 12.685], [3.209, 5.469, 13.914], [9.403, 2.231, 16.766], [7.354, 5.52, 15.989], [3.493, 3.18, 17.4], [4.605, 6.073, 12.975], [7.433, 0.785, 14.712], [9.076, 9.376, 17.876], [0.293, 8.552, 19.721], [7.362, 8.378, 13.409], [1.542, 9.242, 11.232], [3.842, 1.714, 12.491], [0.44, 0.658, 16.552], [2.116, 1.04, 18.58]]}, "run_times": ["melt and quench of 2 cells with the learned potential PET-MAD, 64 runs (164 atoms): 2,057 to 5,938 s each on 4 vCPUs (AMD EPYC, Intel Xeon).", "r²SCAN relaxation, 128 runs (164 atoms): 103 to 852 s each on 16 vCPUs (AMD EPYC, Intel Xeon).", "HSE06 single point, 4 runs (164 atoms): 403 to 654 s each on 16 vCPUs (AMD EPYC)."]}